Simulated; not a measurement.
{"formula": "Al4Sb3As", "space_group": "P-43m", "property": "electric field gradients and quadrupole couplings", "method": {"name": "r²SCAN+rVV10", "program": "dft", "known_error": "In our tests on 74 crystals, 83 quadrupole couplings of various elements lay typically 10% from the measured ones, and within 25% four times in five, though small ones can be far off."}, "notes": ["The gradients are for atoms at rest. Vzz is the tensor's principal value of largest size. A coupling is the size of eQVzz/h, for the isotope's tabulated quadrupole moment Q (Stone, IAEA, INDC(NDS)-0833, 2021).", "Spin–orbit coupling is left out, which can move the gradients at and beside Sb. In our tests it moved some heavy elements' by next to nothing, and Bi's in Bi₂Se₃ by over half.", "The remaining notes are on the crystal's structure and ground state.", "Without spin–orbit coupling, a narrow gap in r²SCAN+rVV10 of a compound of Sb, Te, Hg or Tl can be too wide as well as too narrow.", "With spin–orbit coupling a gap in r²SCAN+rVV10 is usually too narrow, so it needn't be nearer the real one than the gap without."], "structure": {"cell": {"a": 6.035}, "sites": [["Al", "4e", 0.2402, 0.2402, 0.2402], ["Sb", "3c", 0, 0.5, 0.5], ["As", "1a", 0, 0, 0]], "relaxed_in": "r²SCAN+rVV10", "starting_structure": "an ordered model of a disordered alloy, made by putting other elements into a structure from the Materials Project or the Crystallography Open Database and relaxing it with the learned potential PET-OMat"}, "values": {"sites": {"Al": {"Vzz_1e21_V_per_m2": 0.132, "asymmetry": 0.0, "isotope": "27Al", "quadrupole_coupling_size_MHz": 0.469, "highest_NQR_line_MHz": 0.141}, "Sb": {"Vzz_1e21_V_per_m2": -3.36, "asymmetry": 0.0, "Vzz_axis": "along ⟨100⟩", "isotope": "121Sb", "quadrupole_coupling_size_MHz": 44.1, "highest_NQR_line_MHz": 13.2}, "As": {"Vzz_1e21_V_per_m2": 0.0}}}, "ground_state": {"method": "r²SCAN+rVV10", "program": "dft", "energy_above_hull_meV_per_atom": 25, "magnetic_order": "none"}, "notes_on_the_results": {"notes": ["Among the atoms of Sb, Vzz lies along 3 different directions.", "By Löwdin's projections, Sb's p orbital along the axis of Vzz holds 1.23 electrons, and the two across it 1.21 each on average. These counts move charge from anions to cations, so they compare only between sites with like neighbours, and to about 0.03 electron. In our tests an imbalance of under 0.2 electron followed the gradient poorly."]}, "run_times": {"this_property": ["r²SCAN+rVV10 single point with electric field gradients (8 atoms, 256 k-points): 9 s on 4 vCPUs (AMD EPYC).", "r²SCAN+rVV10 single point (8 atoms, 256 k-points): 11 s on 4 vCPUs (AMD EPYC).", "Together these used 80 vCPU-seconds."]}}